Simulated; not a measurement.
{"formula": "Sr2ScGeSe5", "space_group": "Cmc2_1", "property": "Bader charges", "method": {"name": "r²SCAN+rVV10, with Bader's analysis of the density", "program": "our DFT code", "known_error": "In our tests on over 100 crystals, our DFT code's and VASP's mean charges of an element differed by 0.01 e in the median, and by about 0.3 e at most, in perchlorates, where our DFT code's match a calculation with all the electrons."}, "notes": ["Sites are numbered by element in the order of the structure's list, and are given only where an element's atoms differ by 0.05 e or more.", "A Bader charge is not an oxidation state: in a salt it's usually smaller, and in an alloy it also counts how the atoms share the space.", "Our own script averages the atoms' charges, and gives any maximum of the density on a bond between two like atoms of a non-metal or metalloid to those atoms.", "Electrons between the atoms, as in an electride, count as an atom's unless the density has a maximum there."], "structure": {"cell": {"a": 4.291, "b": 17.792, "c": 12.308}, "sites": [["Sr", "4a", 0, 0.1192, 0], ["Sr", "4a", 0, 0.1266, 0.3641], ["Sc", "4a", 0, 0.2088, 0.6592], ["Ge", "4a", 0, 0.4421, 0.2416], ["Se", "4a", 0, 0.0486, 0.6494], ["Se", "4a", 0, 0.2945, 0.0205], ["Se", "4a", 0, 0.3116, 0.3119], ["Se", "4a", 0, 0.3538, 0.6794], ["Se", "4a", 0, 0.4988, 0.9154]], "relaxed_in": "r²SCAN+rVV10", "starting_structure": "a calculated one from the Alexandria database"}, "values": {"mean_charges_e": {"Sr": 1.53, "Sc": 1.8, "Ge": 0.81, "Se": -1.14}, "charges_of_unlike_sites_e": {"Se1": -0.81, "Se2": -1.32, "Se3": -1.14, "Se4": -1.36, "Se5": -1.05}, "mean_basin_volumes_Å3": {"Sr": 19.4, "Sc": 11.4, "Ge": 16.4, "Se": 33.6}}, "ground_state": {"method": "r²SCAN+rVV10", "program": "our DFT code", "energy_above_hull_meV_per_atom": 58, "magnetic_order": "none"}, "run_times": {"this_property": ["Our DFT code, r²SCAN+rVV10 single point with Bader charges (18 atoms, 180 k-points): 58 s on 16 vCPUs (AMD EPYC)."]}}